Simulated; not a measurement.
{"formula": "AuAlS2", "space_group": "P6_3/mmc", "property": "phonon spectrum", "method": {"name": "harmonic phonons by finite displacements in r²SCAN", "program": "The DFT code for the forces and phonopy 4.13 for the interpolation, with our own scripts for the force constants and sums", "known_error": "In our tests of r²SCAN on insulators without moments, the highest optical frequency at Γ, without any longitudinal shift, was typically 1.3% from the measured one (91 crystals) and the entropy at 298 K 1.2% (62), with nine in ten within about 6 and 4%, but one soft polar mode was 30% too low."}, "notes": ["The force constants are from frozen waves at 8 distinct wavevectors, on a superlattice that is at least 14 Å across.", "The LO–TO splitting is from Born charges and ε∞ found by perturbation theory with r²SCAN.", "The sums over the modes are given whether or not the crystal survives to each temperature, and leave out anharmonicity and thermal expansion.", "An instability between the calculated wavevectors could be missed, as could a weak one to a uniform strain.", "The Debye temperature is that of a Debye spectrum with the same mean frequency, and can lie far from the usual one, which rests on the sound waves.", "The dispersion's lines are in the reciprocal axes of the conventional cell, and run from Γ up to the wave that doubles the primitive cell. A point with * is interpolated, which is least sure for the lowest branches, and can make a real mode imaginary. At ζ = 0 the longitudinal modes have their shift for that direction.", "The values leave out spin–orbit coupling.", "The remaining notes are on the crystal's structure and ground state.", "The gap in r²SCAN is typically 20 to 30% too narrow, by our tests."], "structure": {"cell": {"a": 3.541, "c": 14.285}, "sites": [["Au", "2c", "1/3", "2/3", 0.25], ["Al", "2a", 0, 0, 0], ["S", "4f", "1/3", "2/3", 0.089]], "relaxed_in": "r²SCAN", "starting_structure": "a calculated one, made by putting other elements into a structure from the Materials Project or the Crystallography Open Database and relaxing it with the learned potential PET-OMat"}, "values": {"has_imaginary_modes": false, "highest_frequency_cm-1": 504, "optical_frequencies_at_gamma_cm-1": [35, 35, 52, 52, 92, 92, 120, 206, 206, 226, 226, 252, 269, 343, 343, 352, 352, 442, 448, 468, 504], "frequencies_at_zone_boundary_cm-1": {"A": [18, 18, 18, 18, 75, 75, 75, 75, 82, 82, 216, 216, 216, 216, 262, 262, 348, 348, 348, 348, 445, 445, 504, 504], "M": [38, 42, 45, 51, 98, 102, 146, 155, 185, 191, 223, 247, 305, 321, 328, 339, 342, 350, 352, 357, 387, 396, 440, 462], "L": [40, 40, 47, 47, 102, 102, 150, 150, 188, 188, 236, 236, 311, 311, 336, 336, 347, 347, 353, 353, 391, 391, 452, 452]}, "dispersion_cm-1": {"(ζ, 0, 0)": {"ζ = 0": [0, 0, 0, 35, 35, 52, 52, 92, 93, 121, 206, 206, 226, 226, 252, 269, 343, 343, 352, 432, 442, 448, 468, 504], "ζ = 1/8*": [22, 28, 39, 50, 51, 68, 98, 104, 129, 135, 211, 224, 231, 234, 265, 271, 341, 351, 365, 421, 440, 448, 452, 477], "ζ = 1/4": [39, 41, 47, 51, 52, 108, 111, 130, 200, 207, 219, 233, 233, 240, 293, 303, 339, 349, 371, 393, 414, 428, 442, 464], "ζ = 3/8*": [39, 42, 45, 51, 81, 106, 138, 149, 200, 201, 223, 246, 273, 286, 322, 333, 341, 351, 354, 365, 397, 407, 442, 464], "ζ = 1/2": [38, 42, 45, 51, 98, 102, 146, 155, 185, 191, 223, 247, 305, 321, 328, 339, 342, 350, 352, 357, 387, 396, 440, 462]}, "(ζ, ζ, 0)": {"ζ = 0": [0, 0, 0, 35, 35, 52, 52, 92, 93, 121, 206, 206, 226, 226, 252, 269, 343, 343, 352, 432, 442, 448, 468, 504], "ζ = 1/6*": [39, 43, 46, 51, 60, 107, 142, 156, 210, 219, 220, 221, 244, 264, 291, 301, 338, 347, 375, 393, 407, 424, 436, 452], "ζ = 1/4": [37, 42, 44, 49, 89, 103, 184, 189, 208, 220, 251, 264, 288, 300, 304, 310, 336, 346, 346, 354, 405, 419, 425, 441], "ζ = 1/3*": [37, 42, 42, 48, 100, 100, 180, 191, 255, 255, 267, 267, 294, 301, 308, 314, 329, 329, 335, 335, 414, 414, 428, 428], "ζ = 1/2": [38, 42, 45, 51, 98, 102, 146, 155, 185, 191, 223, 247, 305, 321, 328, 339, 342, 350, 352, 357, 387, 396, 440, 462]}, "(0, 0, ζ)": {"ζ = 0": [0, 0, 0, 35, 35, 52, 52, 92, 92, 121, 206, 206, 226, 226, 252, 269, 343, 343, 352, 352, 442, 448, 503, 504], "ζ = 1/8*": [4, 4, 22, 33, 33, 54, 54, 91, 91, 118, 207, 207, 225, 225, 253, 269, 344, 344, 352, 352, 443, 448, 503, 504], "ζ = 1/4*": [9, 9, 28, 28, 43, 61, 61, 87, 87, 110, 209, 209, 223, 223, 255, 267, 345, 345, 351, 351, 443, 447, 503, 504], "ζ = 3/8*": [13, 13, 23, 23, 63, 68, 68, 82, 82, 97, 212, 212, 220, 220, 259, 265, 346, 346, 350, 350, 444, 446, 504, 504], "ζ = 1/2": [18, 18, 18, 18, 75, 75, 75, 75, 82, 82, 216, 216, 216, 216, 262, 262, 348, 348, 348, 348, 445, 445, 504, 504]}}, "density_of_states": {"bin_width_cm-1": 40, "percent_of_modes": [5, 14, 8, 4, 7, 10, 8, 9, 15, 5, 9, 6, 0]}, "mean_frequency_cm-1": 242, "mean_frequency_by_element_cm-1": {"Au": 74, "Al": 293, "S": 301}, "debye_temperature_of_the_mean_frequency_K": 465, "widest_gap_cm-1": 0, "zero_point_energy_meV_per_atom": 45.1, "vibrational_free_energy_meV_per_atom": {"50 K": 44, "100 K": 40, "200 K": 24, "298 K": -2, "600 K": -120, "1000 K": -336}, "vibrational_entropy_J_per_K_mol_atoms": {"50 K": 4.6, "100 K": 10.4, "200 K": 20.9, "298 K": 29.0, "600 K": 45.2, "1000 K": 57.7}, "isochoric_heat_capacity_J_per_K_mol_atoms": {"50 K": 6.0, "100 K": 11.4, "200 K": 18.8, "298 K": 21.7, "600 K": 24.1, "1000 K": 24.6}, "isochoric_specific_heat_at_298_K_J_per_g_K": 0.302, "mean_on_site_force_constant_N_per_m": {"Au": 116, "Al": 153, "S": 191}, "rms_displacement_along_one_axis_at_298_K_Å": {"Au": 0.123, "Al": 0.087, "S": 0.081}, "rms_displacement_along_one_axis_at_0_K_Å": {"Au": 0.04, "Al": 0.051, "S": 0.046}, "rms_displacement_by_axis_at_298_K_Å": {"Au": {"c": 0.072, "perpendicular to c": 0.142}, "Al": {"c": 0.09, "perpendicular to c": 0.085}, "S": {"c": 0.07, "perpendicular to c": 0.086}}}, "ground_state": {"method": "r²SCAN", "program": "dft", "energy_above_hull_meV_per_atom": 0, "magnetic_order": "none"}, "notes_on_the_results": {"notes": ["The optical frequencies at Γ are without the shift of the longitudinal modes, which takes none above the highest.", "The zone's boundary is listed only where a wave doubles the cell. The softest mode there has 57% of its kinetic energy on Au, 30% on S and 13% on Al, and moves the atoms mostly perpendicular to c.", "The spectrum has no gap wider than 6 cm⁻¹."]}, "run_times": {"this_property": ["r²SCAN single point (8 atoms, 576 k-points): 15 s on 4 vCPUs (AMD EPYC).", "r²SCAN single point, 34 runs: from 16 s (8 atoms, 576 k-points) to 76 s (32 atoms, 144 k-points) on 16 vCPUs (AMD EPYC), summing to 25 min.", "r²SCAN DFPT permittivity and Born charges with their ground state (8 atoms, 128 k-points, further k-points of its own for the field's response): 39 s on 4 vCPUs (AMD EPYC).", "phonopy, phonon spectrum and thermal properties from given force constants (8 atoms): 2 s on 4 vCPUs (AMD EPYC).", "phonopy, phonon density of states from given force constants (8 atoms): 1 s on 4 vCPUs (AMD EPYC).", "phonopy, phonon dispersion from given force constants (8 atoms): 2 s on 4 vCPUs (AMD EPYC).", "Together these used 6.6 vCPU-hours."]}}